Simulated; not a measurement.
{"formula": "La3Ta2N5Se2", "space_group": "I4/mmm", "property": "Seebeck coefficient against doping and temperature", "of": {"carriers": "electrons"}, "method": {"name": "Boltzmann equation at a constant relaxation time, on HSE06's bands with spin–orbit coupling, as our own script fitted them to its levels and r²SCAN's", "program": "The DFT code and BoltzTraP2 26.3.1", "known_error": "In our tests on 16 doped crystals with gaps under 1 eV in r²SCAN, it missed 66 measured coefficients by 20 μV/K in the median, and nine in ten by under 70. Our checks add no k-points between the lines that a note describes, so a value can occasionally be off by several times what they show, above all where many bands cross near an edge, as in a supercell."}, "notes": ["Each mass is that of one parabolic band with as many electrons and the same conductivity or Seebeck coefficient. Those are of the electrons alone, and count the undoped crystal's own among them.", "While one sign of carrier conducts, the coefficient depends on how the relaxation time changes with energy, and not on its length. The second set of values has scattering in proportion to the density of states, which in doped crystals missed measurements by more, nearly always falling short, and sometimes had the wrong sign.", "Doping only moves the Fermi level in the static crystal's bands, which is crude at 10²¹ per cm³. Phonon drag and polarons are left out, and whether the crystal can be so doped or so heated isn't calculated.", "The remaining notes are on the crystal's structure and ground state.", "With spin–orbit coupling a gap in r²SCAN is usually too narrow, so it needn't be nearer the real one than the gap without."], "caution": "Some of these results are doubtful; see the notes after them.", "values": {"net_doping_per_cm3": [1e+18, 1e+19, 1e+20, 1e+21], "seebeck_coefficient_microvolt_per_K": {"300 K": [-392, -195, -34, null], "600 K": [-451, -254, -71, null], "900 K": [-372, -292, -112, null]}, "seebeck_coefficient_with_scattering_by_density_of_states_microvolt_per_K": {"300 K": [-387, -190, -24, null], "600 K": [-440, -242, -43, null], "900 K": [-416, -268, -66, null]}, "seebeck_coefficient_by_axis_microvolt_per_K": {"a": {"300 K": [-392, -195, -34, null], "600 K": [-451, -254, -71, null], "900 K": [-382, -292, -112, null]}, "c": {"300 K": [null, null, null, null], "600 K": [null, null, null, null], "900 K": [null, null, null, null]}}, "conductivity_over_relaxation_time_1e18_per_ohm_m_s": {"300 K": [0.12, 1.2, 11, null], "600 K": [0.12, 1.1, 9.8, null], "900 K": [0.15, 1.0, 8.5, null]}, "conductivity_over_relaxation_time_by_axis_1e18_per_ohm_m_s": {"a": {"300 K": [0.19, 1.8, 16, null], "600 K": [0.17, 1.7, 15, null], "900 K": [0.22, 1.5, 13, null]}, "c": {"300 K": [null, null, null, null], "600 K": [null, null, null, null], "900 K": [null, null, null, null]}}, "undoped_seebeck_coefficient_microvolt_per_K": {"300 K": -471, "600 K": -293, "900 K": -208}, "undoped_seebeck_coefficient_with_scattering_by_density_of_states_microvolt_per_K": {"300 K": -663, "600 K": -526, "900 K": -397}, "undoped_seebeck_coefficient_by_axis_microvolt_per_K": {"a": {"300 K": -510, "600 K": -328, "900 K": -236}, "c": {"300 K": 1468, "600 K": 887, "900 K": 652}}, "undoped_conductivity_over_relaxation_time_1e18_per_ohm_m_s": {"300 K": 2.1e-06, "600 K": 0.0054, "900 K": 0.092}, "undoped_conductivity_over_relaxation_time_by_axis_1e18_per_ohm_m_s": {"a": {"300 K": 3.1e-06, "600 K": 0.0079, "900 K": 0.13}, "c": {"300 K": 1.2e-07, "600 K": 0.00046, "900 K": 0.0087}}, "undoped_carriers_of_each_sign_per_cm3": {"300 K": 11000000000000.0, "600 K": 3.3e+16, "900 K": 6.4e+17}, "fermi_level_above_the_conduction_band_bottom_eV": {"300 K": [-0.07, 0.0, 0.18, null], "600 K": [-0.17, -0.04, 0.17, null], "900 K": [-0.27, -0.11, 0.14, null]}, "conductivity_mass_in_electron_masses": {"300 K": [0.23, 0.23, 0.27, null], "600 K": [0.24, 0.25, 0.29, null], "900 K": [0.27, 0.27, 0.33, null]}, "seebeck_mass_in_electron_masses": {"300 K": [0.45, 0.43, 0.25, null], "600 K": [0.36, 0.35, 0.26, null], "900 K": [0.33, 0.32, 0.3, null]}, "highest_power_factor_over_relaxation_time_1e10_W_per_m_K2_s": {"300 K": 4.8, "600 K": 8.7, "900 K": 21}, "doping_at_that_power_factor_per_cm3": {"300 K": 1e+19, "600 K": 3e+19, "900 K": 9e+20}, "seebeck_coefficient_at_that_power_factor_microvolt_per_K": {"300 K": -170, "600 K": -173, "900 K": -83}, "with_a_coefficient_of_at_least_100_microvolt_per_K": {"highest_power_factor_over_relaxation_time_1e10_W_per_m_K2_s": {"900 K": 12}, "doping_at_that_power_factor_per_cm3": {"900 K": 4e+19}, "seebeck_coefficient_at_that_power_factor_microvolt_per_K": {"900 K": -173}}, "gap_of_these_bands_eV": 0.72}, "structure": {"cell": {"a": 4.118, "c": 23.997}, "sites": [["La", "2a", 0, 0, 0], ["La", "4e", 0, 0, 0.1604], ["Ta", "4e", 0, 0, 0.4189], ["N", "2b", 0, 0, 0.5], ["N", "8g", 0, 0.5, 0.0886], ["Se", "4e", 0, 0, 0.2983]], "relaxed_in": "r²SCAN", "starting_structure": "a calculated one from the Alexandria database"}, "ground_state": {"method": "r²SCAN", "program": "dft", "energy_above_hull_meV_per_atom": 0, "magnetic_order": "none"}, "notes_on_the_results": {"notes": ["The bands are r²SCAN's, corrected by a fit to HSE06's own levels at 36 k-points. Near the edges the fit misses a point that is left out of it by about 2 meV, on average.", "The bands have a gap of 0.72 eV, against a gap of 0.33 eV in r²SCAN with spin–orbit coupling. HSE06 places f bands only roughly, so these results would be unreliable if the narrow f bands of La lay near a band edge, which this calculation doesn't tell.", "Within 0.3 eV of their bottom, the conduction bands have minima at Γ (one valley).", "The sums count the calculated bands' states within 1.2 eV of the band edges, with BoltzTraP2's limit on the Fermi function's argument (fd._FD_XMAX) set to 60. For the second set, our script finds the mean squared velocity at each energy in bins of 0.005 meV, on up to eight randomly shifted k-meshes.", "BoltzTraP2 interpolated the bands from 107 k-points that symmetry leaves distinct, and misses further points near the edges by about 2 meV. The crystal's lattice planes lie up to 12.0 Å apart, so each k-point near a band edge was put on a line of 12 across the zone, at right angles to those planes. As a check, the sums were repeated with lines of half as many, and with a Fourier series that is smoother from one line to the next, each time with other random shifts. That changes the given tables of Seebeck coefficients and conductivities by 5% or less, with a coefficient's size taken as at least 86 μV/K and at most 500. Any that it changes by over 5%, or doesn't give, is null, as is an axis's coefficient wherever its conductivity is. So is any mass or power factor that rests on one, or itself changes by over 10%, or whose best doping isn't settled. The values along an axis are null wherever it conducts under 2% as well as the best, since the fit's errors of a few meV can exceed the bands' own dispersion along it.", "The undoped crystal's own electrons and holes change the coefficient by 10 μV/K or more up to 10¹⁸ per cm³ at 900 K, and the second set's often at heavier doping and lower temperature too. Those values hang on the gap, and on giving electrons and holes the same relaxation time.", "The undoped values hang on the gap, and the coefficient above all on the assumption that electrons and holes have the same relaxation time. At 300 and 600 K they hold only for a perfect crystal, since a real one's defects can outnumber so few carriers.", "A Seebeck coefficient is also null where the Fermi level would lie over 0.5 eV beyond the gap, which wasn't calculated.", "The values without an axis are for grains of all orientations side by side. It can conduct under 5% as well along c as it does at best, so the coefficient there is of little use, and a few carriers of the other sign can set it.", "The highest power factor is sought among the dopings of 10¹⁷ to 10²¹ per cm³ that give the coefficient the carriers' own sign, and leave the Fermi level within 0.5 eV of the gap. At 900 K it is still rising at one of those limits. At 900 K its coefficient is under 100 μV/K in size, so the carriers' own conduction of heat would leave a poor thermoelectric.", "The remaining notes are on the crystal's structure and ground state.", "In r²SCAN, a gap as narrow as this crystal's is often half the real one, or less."]}, "run_times": {"this_property": ["r²SCAN+SOC single point with band energies, 4 runs (12 atoms, 100 k-points): from 12 s (bands at 13 k-points) to 17 s (bands at 27 k-points) on 16 vCPUs (AMD EPYC), summing to 59 s.", "Gaussian-process model of a hybrid's correction to the bands, 3 runs: 1 s each on 4 vCPUs (AMD EPYC), summing to 3 s.", "HSE06+SOC single point with band energies, 2 runs (12 atoms, 25 k-points, light settings): 64 s (bands at 12 k-points) and 77 s (bands at 18 k-points) on 16 vCPUs (AMD EPYC).", "r²SCAN+SOC single point with band energies (12 atoms, 100 k-points, bands at 63 k-points): 46 s on 16 vCPUs (Intel Xeon).", "BoltzTraP2, band interpolation and Boltzmann transport, 3 runs (12 atoms, 9 bands): from 8 s to 13 s (both of those: 107 irreducible k-points) on 4 vCPUs (AMD EPYC), summing to 31 s.", "BoltzTraP2, band interpolation and search for valleys (12 atoms, 9 bands, 50 irreducible k-points): 4 s on 4 vCPUs (AMD EPYC).", "Together these used 68 vCPU-minutes."]}}